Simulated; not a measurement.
{"formula": "GaAl7O12", "space_group": "R-3", "property": "core-level binding energy in X-ray photoemission", "of": {"line": "Al 2p3/2"}, "method": {"name": "HSE06 without the valence electrons' spin–orbit coupling, with a core electron taken out of one atom in a supercell of 80 atoms, and the valence electrons relaxed (ΔSCF)", "program": "dft", "known_error": "In our tests without moments, this calculation in HSE06 missed 25 measured lines of B to Ti by 0.45 eV on average, mostly on the low side."}, "notes": ["The hole leaves the supercell charged. The DFT code adds 0.74 eV for its periodic images, with the electrons' permittivity of 3.1 to 3.2 that it gives in r²SCAN.", "Counted from the valence band's top, an energy tells as much of that top as of the atom's charge, and a spectrum that is counted from the Fermi level would lie higher.", "The sites of Al are numbered as the structure lists them, and a value without a site is the mean over its atoms.", "The energies are the calculation's own, with no measured line to set their scale. In the supercell, the DFT code's search for a lower state of the electrons was off. Satellites, vibrations and surfaces are left out.", "The remaining notes are on the crystal's structure and ground state.", "The gap in r²SCAN is typically 20 to 30% too narrow, by our tests."], "structure": {"cell": {"a": 9.575, "c": 13.056}, "sites": [["Ga", "6c", 0, 0, 0.1435], ["Al", "6c", 0, 0, 0.3511], ["Al", "18f", 0.0017, 0.5011, 0.1475], ["Al", "18f", 0.0024, 0.5004, 0.3514], ["O", "18f", 0.0005, 0.347, 0.7513], ["O", "18f", 0.0025, 0.1565, 0.2523], ["O", "18f", 0.0138, 0.179, 0.5833], ["O", "18f", 0.0139, 0.8276, 0.0815]], "relaxed_in": "r²SCAN", "starting_structure": "an ordered model of a disordered alloy, made by putting other elements into a structure from the Materials Project or the Crystallography Open Database and relaxing it with the learned potential PET-OMat"}, "values": {"binding_energy_from_the_valence_band_top_eV": 70.87, "binding_energy_from_the_valence_band_top_by_site_eV": {"Al1": 70.84, "Al2": 70.92, "Al3": 70.84}, "counted_from": "the valence band's top"}, "ground_state": {"method": "r²SCAN", "program": "dft", "energy_above_hull_meV_per_atom": 8, "magnetic_order": "none"}, "notes_on_the_results": {"notes": ["The same calculation in plain r²SCAN gives a mean of 73.26 eV. Part of that difference is the core's own, and alike in all of the element's crystals."]}, "run_times": {"this_property": ["HSE06 single point (40 atoms, 18 k-points): 20 s on 16 vCPUs (AMD EPYC).", "r²SCAN DFPT permittivity and Born charges with their ground state (40 atoms, 32 k-points, further k-points of its own for the field's response): 16 s on 16 vCPUs (AMD EPYC).", "pydefect, image-charge correction: 2 s on 4 vCPUs (AMD EPYC).", "HSE06 ΔSCF core-level binding energy from a ground state and a spin-polarised core-hole run, 3 runs (80 atoms, 9 k-points): 11 to 27 min each on 16 vCPUs (AMD EPYC), summing to 64 min.", "r²SCAN single point (40 atoms, 18 k-points): 11 s on 4 vCPUs (AMD EPYC).", "r²SCAN ΔSCF core-level binding energy from a ground state and a spin-polarised core-hole run, 3 runs (80 atoms, 9 k-points): 45 to 63 s each on 16 vCPUs (AMD EPYC), summing to 2.7 min.", "Together these used 18 vCPU-hours."]}}